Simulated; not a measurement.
{"formula": "La3P2S", "space_group": "Immm", "property": "optical response and colour of a metal", "method": {"name": "r²SCAN+rVV10", "program": "dft", "known_error": "In our tests on 21 metals, its reflectance near 633 nm missed the measured one by 4 percentage points in the median, but by 19 to 28 in copper, TiN and AuAl₂, and in an earlier test by 38 in VN."}, "notes": ["The spectrum is that of independent particles, without local fields or spin–orbit coupling. The free electrons' damping isn't calculated, but taken as 0.1 eV. The transitions between bands are smeared by 0.1 eV, and their lifetimes, which would smooth peaks and dips, are left out.", "A reflectance is a flat surface's at normal incidence, and the colour is that of its mirror reflection in daylight. They and ε are means over polarisations. The film is free-standing and has that mean ε, and the sunlight is AM1.5G. The sphere is far smaller than the wavelength, and a value for a range is a mean over photon energy.", "r²SCAN+rVV10 misplaces the f levels of La, so the transitions from or to them are unreliable.", "The lowest plasmon is taken as the first energy at which ε₁ rises through zero with an ε₂ under 2, or under 5 if that zero is sharp. The strongest peak of energy loss can lie far higher."], "structure": {"cell": {"a": 4.236, "b": 5.984, "c": 12.703}, "sites": [["La", "2a", 0, 0, 0], ["La", "4i", 0, 0, 0.3305], ["P", "4j", 0.5, 0, 0.1662], ["S", "2d", 0.5, 0, 0.5]], "relaxed_in": "r²SCAN+rVV10", "starting_structure": "a calculated one from the Alexandria database"}, "values": {"unscreened_plasma_energy_of_free_electrons_eV": 3.8, "least_unscreened_plasma_energy_over_polarisations_eV": 3.74, "polarisation_of_plasmon_and_onset": "none, as they are those of the mean ε", "lowest_plasmon_eV": 1.28, "interband_onset_eV": null, "width_of_clear_window_above_plasmon_eV": 0.46, "reflectance_percent": {"450 nm": 27, "550 nm": 28, "633 nm": 26, "650 nm": 24}, "permittivity_at_633_nm": {"ε1": 8.2, "ε2": 3.3}, "interband_ε2": {"0.5 eV": 1.2, "0.75 eV": 0.35, "1 eV": 0.17, "1.25 eV": 0.12, "1.5 eV": 0.1, "2 eV": 3.6, "3 eV": 5.5, "5 eV": 6.9}, "colour_CIELAB": {"L*": 59, "a*": -1, "b*": 0, "C*": 1}, "sunlight_absorbed_by_an_opaque_piece_percent": 63, "daylight_through_a_10_nm_film_percent": 57, "width_of_hyperbolic_range_eV": 0.0, "absorption_of_a_small_sphere_in_water_um2_per_um3": {"400 to 700 nm": 9.2, "700 to 1350 nm": 16}, "mean_interband_ε2_from_800_to_2500_nm": 0.28}, "ground_state": {"method": "r²SCAN+rVV10", "program": "dft", "energy_above_hull_meV_per_atom": 0, "magnetic_order": "none"}, "notes_on_the_results": {"notes": ["The free electrons' plasma energy is 3.80 eV (3.7 along a, 3.9 along b and 3.8 along c). With the transitions between bands, the lowest plasmon lies at 1.28 eV, where the mean ε₁ rises through zero and ε₂, with the free electrons' part, is 0.80. By axis, the lowest plasmons are: 1.28 eV along a, 1.27 eV along b and 1.29 eV along c.", "Up to 8 eV, the mean ε₂ of the transitions between bands has local peaks of 8.7 at 4.4 eV and 8.8 at 6.6 eV. It is already over 1 at 0.3 eV, the lowest energy that is looked at, so no onset is given. But it falls under 1 higher up. Counting only energies below 5 eV, it stays there longest from 0.53 eV, and that stretch ends at 1.73 eV. It stays under 1 from the plasmon up to 1.73 eV, which is a clear window of 0.46 eV.", "Between 0.5 and 5 eV, a small sphere of it in water absorbs with its most prominent peak at 1.11 eV, where its cross-section for each volume is 97 μm² per μm³ and ε is −3.3 + 1.2i for the polarisation that absorbs most. The sphere's plasmon needs ε₁ near −3.5 and a small ε₂.", "From 6.67 eV to 6.95 eV, ε₁ is negative for one polarisation and positive for another. But to count as hyperbolic it has to be larger in size than ε₂ in both, and no such range is 0.05 eV wide. Within that stretch it comes nearest at 6.82 eV, where ε is −0.85 + 8.8i along a, 0.81 + 8.5i along b and −0.42 + 8.7i along c."]}, "run_times": {"this_property": ["r²SCAN+rVV10 single point with independent-particle optics (6 atoms, 432 k-points, 81 empty bands): 18 min on 4 vCPUs (AMD EPYC)."]}}